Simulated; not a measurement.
{"formula": "Cs2RbTaPo4", "space_group": "I-42m", "property": "refractive index and optical absorption", "method": {"name": "r²SCAN with spin–orbit coupling, by independent particles, with the shift that would give HSE06's gap without the coupling, and without excitons, local fields or phonons", "program": "dft", "known_error": "In our tests it missed 15 measured gaps of compounds of Tl, Pb or Bi by 0.4 eV on average, mostly too low, and eight refractive indices were 4% too high."}, "notes": ["Each transition is smeared by 0.1 eV, which limits how well an onset is placed.", "The remaining notes are on the crystal's structure and ground state.", "One compound that might be among its lowest competing phases, Ta₂₁Po₁₃ (structure by analogy, space group P6mm, with 136 atoms in its primitive cell), went uncalculated, so the energy above the hull may be too low.", "Nearly all the compounds of Po from which the hull is built are copies of like elements' compounds, so a missing competing phase is likelier than usual.", "Without spin–orbit coupling, the gap in r²SCAN+rVV10 of a compound of Pb, Bi or Po can be far wider than the real one, as it is in PbTe and Bi₂Te₃.", "With spin–orbit coupling a gap in r²SCAN+rVV10 is usually too narrow, so it needn't be nearer the real one than the gap without."], "structure": {"cell": {"a": 9.248, "c": 8.839}, "sites": [["Cs", "4c", 0, 0.5, 0], ["Rb", "2a", 0, 0, 0], ["Ta", "2b", 0, 0, 0.5], ["Po", "8i", 0.1694, 0.1694, 0.3236]], "relaxed_in": "r²SCAN+rVV10", "starting_structure": "a guess, made by putting other elements into another crystal's structure, with its cell estimated from like compounds, by learned potentials and a fit to DFT's volumes"}, "values": {"refractive_index_at_long_wavelengths": 2.44, "electronic_permittivity": 5.96, "refractive_index_at_589_nm": 2.87, "refractive_index_at_589_nm_by_polarisation": {"across c": 2.86, "along c": 2.89}, "birefringence_at_long_wavelengths": 0.024, "birefringence_at_589_nm": 0.031, "abbe_number": null, "onset_of_direct_absorption_at_1_per_μm_eV": 1.4, "onset_above_band_gap_eV": 0.03, "onset_of_direct_absorption_at_10_per_μm_eV": 2.07, "direct_absorption_at_589_nm_per_μm": 11, "efficiency_of_an_ideal_solar_cell_0.5_μm_thick_by_direct_absorption_percent": 32.2}, "ground_state": {"method": "r²SCAN+rVV10", "program": "dft", "energy_above_hull_meV_per_atom": 23, "magnetic_order": "none"}, "notes_on_the_results": {"notes": ["Every transition is moved up by 0.36 eV, which without the coupling would make the least direct gap 1.81 eV, as in HSE06. The coupling narrows r²SCAN's least direct gap by 0.44 eV, to 1.00 eV, which the shift makes 1.37 eV. It narrows r²SCAN's band gap by 0.44 eV, and the same change turns the 1.81 eV in HSE06 into 1.37 eV.", "Some polarisation reaches 1 per μm at 1.38 eV, and at 1.46 eV all of them do, a spread of 0.08 eV. By axis, it is first reached at 1.38 eV across c and 1.46 eV along c.", "Up to 8 eV, the mean ε₂, smoothed by 0.1 eV, has peaks of 4.1 at 2.4 eV, 6.5 at 3.1 eV, 5.5 at 3.9 eV and 6.9 at 6.2 eV.", "Light of 589 nm lies above the direct gap, so the index there is the real part of a complex one, which we haven't tested and which can change fast with the wavelength. The mean index doesn't rise from 656 nm to 486, where it is 2.81 and 2.48, so it has no Abbe number.", "Sunlight (AM1.5G) offers 34.1 mA/cm² above the band gap of 1.37 eV, of which a film 500 nm thick on a mirror, with no reflection at its front, absorbs 32.7. With only the radiative loss of a perfect absorber with that gap, a film's efficiency would be 32.2%.", "Without the coupling, by the same functional and shift, absorption would reach 1 per μm at 1.82 eV, which is 0.01 eV above its band gap of 1.81 eV; the spread between polarisations would be 0.13 eV; at 589 nm the absorption would be 6.5 per μm and the index 2.91; a film's efficiency would be 26.0%."]}, "run_times": {"this_property": ["r²SCAN single point, 2 runs (8 atoms): 16 s (3×3×3 k-mesh) and 26 s (5×5×5 k-mesh) on 4 vCPUs (Intel Xeon).", "r²SCAN single point with band energies, 2 runs (8 atoms, 3×3×3 k-mesh): 30 s (bands at 3 k-points) and 48 s (bands at 38 k-points) on 4 vCPUs (Intel Xeon).", "HSE06 single point with band energies (8 atoms, 45 k-points, bands at 3 k-points): 27 s on 16 vCPUs (AMD EPYC).", "r²SCAN+SOC single point with band energies (8 atoms, 3×3×3 k-mesh, with a search for the band edges over many further k-points): 4.8 min on 16 vCPUs (Intel Xeon).", "r²SCAN+SOC single point with independent-particle optics (8 atoms, 45 k-points, 2,880-point k-mesh for the optics, 134 empty bands): 40 min on 32 vCPUs (Intel Xeon).", "r²SCAN single point with independent-particle optics (8 atoms, 45 k-points, 2,880-point k-mesh for the optics, 67 empty bands): 3.4 min on 16 vCPUs (AMD EPYC).", "r²SCAN single point with independent-particle optics (8 atoms, 45 k-points, 67 empty bands, k·p interpolation between the k-points): 6.8 min on 4 vCPUs (Intel Xeon).", "Together these used 24 vCPU-hours."]}}